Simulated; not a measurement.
{"formula": "TiRhPt", "space_group": "P6_3/mmc", "property": "optical response and colour of a metal", "method": {"name": "r²SCAN", "program": "dft", "known_error": "In our tests on 21 metals, its reflectance near 633 nm missed the measured one by 4 percentage points in the median, but by 19 to 28 in copper, TiN and AuAl₂, and in an earlier test by 38 in VN."}, "notes": ["The spectrum is that of independent particles, without local fields or spin–orbit coupling. The free electrons' damping isn't calculated, but taken as 0.1 eV. The transitions between bands are smeared by 0.1 eV, and their lifetimes, which would smooth peaks and dips, are left out.", "A reflectance is a flat surface's at normal incidence, and the colour is that of its mirror reflection in daylight. They and ε are means over polarisations. The film is free-standing and has that mean ε, and the sunlight is AM1.5G. The sphere is far smaller than the wavelength, and a value for a range is a mean over photon energy.", "The lowest plasmon is taken as the first energy at which ε₁ rises through zero with an ε₂ under 2, or under 5 if that zero is sharp. The strongest peak of energy loss can lie far higher. Over 8 eV ε₁ often grazes zero, so the plasmon can be many eV wide, and another zero could have counted. Its energy hasn't been tested against measurement."], "values": {"unscreened_plasma_energy_of_free_electrons_eV": 3.59, "least_unscreened_plasma_energy_over_polarisations_eV": 3.18, "polarisation_of_plasmon_and_onset": "along c", "lowest_plasmon_eV": 9.22, "interband_onset_eV": null, "reflectance_percent": {"450 nm": 57, "550 nm": 58, "633 nm": 58, "650 nm": 58}, "permittivity_at_633_nm": {"ε1": 15, "ε2": 35}, "interband_ε2": {"0.5 eV": 61, "0.75 eV": 33, "1 eV": 26, "1.25 eV": 20, "1.5 eV": 27, "2 eV": 35, "3 eV": 28, "5 eV": 9.3}, "colour_CIELAB": {"L*": 81, "a*": 0, "b*": 2, "C*": 2}, "sunlight_absorbed_by_an_opaque_piece_percent": 42, "daylight_through_a_10_nm_film_percent": 12, "width_of_hyperbolic_range_eV": 0.0, "absorption_of_a_small_sphere_in_water_um2_per_um3": {"400 to 700 nm": 7.7, "700 to 1350 nm": 3.4}, "mean_interband_ε2_from_800_to_2500_nm": 30}, "structure": {"cell": {"a": 4.337, "c": 5.427}, "sites": [["Ti", "2c", "1/3", "2/3", 0.25], ["Rh", "2d", "1/3", "2/3", 0.75], ["Pt", "2a", 0, 0, 0]], "relaxed_in": "r²SCAN", "starting_structure": "a calculated one from the Alexandria database"}, "ground_state": {"method": "r²SCAN", "program": "dft", "energy_above_hull_meV_per_atom": 45, "magnetic_order": "none"}, "notes_on_the_results": {"notes": ["The free electrons' plasma energy is 3.59 eV (3.2 across c and 4.3 along c). The plasmon is given for light polarised along c, where the crystal conducts best. That polarisation's ε₁ first rises through zero at 0.68 eV, but with an ε₂ of 36 that is too damped to count as a plasmon. The lowest zero that is sharp, or has little loss, is the plasmon at 9.22 eV.", "Up to 8 eV, the mean ε₂ of the transitions between bands has a local peak of 36 at 2.0 eV. For light polarised along c, the ε₂ of the transitions between bands is already over 1 at 0.3 eV, the lowest energy that is looked at, so no onset is given. A clear window, in which it stays under 1 just above the plasmon, is looked for only where the plasmon lies under 5 eV.", "At 633 nm, depending on the polarisation, it reflects 59% across c and 56% along c, a contrast of 3 points.", "The absorption of a small sphere of it in water has no strong, clear peak between 0.5 and 5 eV, but rises to 47 μm² per μm³ by 5 eV. The sphere's plasmon needs ε₁ near −3.5 and a small ε₂.", "From 2.34 eV to 3.34 eV, ε₁ is negative for one polarisation and positive for another, and that is the widest of several such stretches. But to count as hyperbolic it has to be larger in size than ε₂ in both, and no such range is 0.05 eV wide. Within that stretch it comes nearest at 3.18 eV, where ε is 8.3 + 33i across c and −7.2 + 29i along c."]}, "run_times": {"this_property": ["r²SCAN single point with independent-particle optics (6 atoms, 800 k-points, 106 bands, k·p interpolation between the k-points): 60 s on 4 vCPUs (AMD EPYC)."]}}